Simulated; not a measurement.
{"series": "Ru(CH3CH(CH2)CH3)Cl3* → Ru(CH3C(CH2)CH3)Cl3* + H* (CH3CH(CH2)CH3 is isobutyl, C4H9), on the clean faces of conductors", "what_changes": "the face", "about": "These values are gathered from the members' own records, and the series may have further members that aren't given here. A pair of members is compared in the methods that have both. The methods disagree on it if two put it in opposite orders, each by more than any stated margin, and it's otherwise too close to tell if one is within that margin. Signs are counted likewise. A percentage is null where the mean size is within the margin. Agreement between methods doesn't show that they're right.", "quantities": [{"quantity": "the reaction's energy, in eV", "methods_and_checks": ["Plane-wave PAW DFT. rev-vdW-DF2 made the structures and vibrations, from starts that learned potentials proposed, and r²SCAN+rVV10, optB88-vdW and RPBE are single points on those structures. optB88-vdW is close kin to rev-vdW-DF2, so their agreement shows little, and RPBE has no dispersion, so it binds large fragments too weakly. A star marks what is adsorbed. Each fragment is alone in its cell on a clean face, where a film that grows is crowded and rough. Energies are electronic, with no zero-point energy unless they say so. Against 9 binding energies of H, O and small molecules on Ru, Rh and Ir, derived from measurements, the mean absolute error was 0.33 eV (29% of the mean size) in rev-vdW-DF2, 0.49 (43%) in r²SCAN+rVV10, 0.33 (29%) in optB88-vdW and 0.29 (25%) in RPBE. In rev-vdW-DF2, all of them were too strong. RPBE's error is mostly that of NH₃ and two alkanes, which it binds too weakly or not at all. In rev-vdW-DF2, 7 differences between them of over 0.2 eV (0.61 on average) were 25% off, and 100% had the right sign. So rev-vdW-DF2 missed our pass mark (0.2 eV and 25%, with differences under 50% off and 85% right in sign). Trends between faces are barely tested. No measured case had a halogen, a precursor or a large ligand, or was on Mo or a compound. In all 26 whole reactions that were checked against tabulated enthalpies (of metal halides, carbonyls and RuO₄), all four methods put the way from the gaseous precursor to the film too far uphill, by a mean 1.6 to 1.9 eV a molecule (47% to 57% of the mean size). Their spread doesn't show this error, and how it's shared among the steps is unknown."], "members": [{"member": "RuAl(100)", "rev-vdW-DF2": 0.01, "r²SCAN+rVV10": 0.29, "optB88-vdW": -0.08, "RPBE": 0.12}, {"member": "RuAl(110)", "rev-vdW-DF2": -0.17, "r²SCAN+rVV10": -0.28, "optB88-vdW": -0.1, "RPBE": 0.12}], "agreement": {"margin": 0.05, "all methods but RPBE": {"on_each_member's_sign": {"agree": 1, "disagree": 1}, "on_each_pair's_order": {"agree": 0, "disagree": 0, "too_close_to_tell": 1}}, "all methods": {"on_each_member's_sign": {"agree": 0, "disagree": 2}, "on_each_pair's_order": {"agree": 0, "disagree": 0, "too_close_to_tell": 1}}, "r²SCAN+rVV10 against rev-vdW-DF2": {"on_each_member's_sign": {"agree": 1, "disagree": 0, "too_close_to_tell": 1}, "on_each_pair's_order": {"agree": 1, "disagree": 0}, "mean_difference": 0.085, "mean_absolute_difference_as_percent_of_the_mean_size": 216.7, "mean_absolute_difference_in_changes_between_members_as_percent_of_their_mean_size": 216.7}, "optB88-vdW against rev-vdW-DF2": {"on_each_member's_sign": {"agree": 1, "disagree": 0, "too_close_to_tell": 1}, "on_each_pair's_order": {"agree": 0, "disagree": 0, "too_close_to_tell": 1}, "mean_difference": -0.01, "mean_absolute_difference_as_percent_of_the_mean_size": 88.9, "mean_absolute_difference_in_changes_between_members_as_percent_of_their_mean_size": 88.9}, "RPBE against rev-vdW-DF2": {"on_each_member's_sign": {"agree": 0, "disagree": 1, "too_close_to_tell": 1}, "on_each_pair's_order": {"agree": 0, "disagree": 0, "too_close_to_tell": 1}, "mean_difference": 0.2, "mean_absolute_difference_as_percent_of_the_mean_size": 222.2, "mean_absolute_difference_in_changes_between_members_as_percent_of_their_mean_size": 100.0}}}, {"quantity": "the barrier, as the rise from the reactants to the highest of them, the top and the products, in eV", "methods_and_checks": ["Plane-wave PAW DFT. rev-vdW-DF2 made the structures and vibrations, from starts that learned potentials proposed, and r²SCAN+rVV10, optB88-vdW and RPBE are single points on those structures. optB88-vdW is close kin to rev-vdW-DF2, so their agreement shows little, and RPBE has no dispersion, so it binds large fragments too weakly. A star marks what is adsorbed. Each fragment is alone in its cell on a clean face, where a film that grows is crowded and rough. Energies are electronic, with no zero-point energy unless they say so. Against 15 barriers of small molecules on Ru, Rh, Ir and NiAl, derived from measurements (three are those of functionals that match molecular beams, one of them RPBE), the mean absolute error was 0.41 eV (46% of the mean size) in rev-vdW-DF2, 0.50 (55%) in r²SCAN+rVV10, 0.35 (39%) in optB88-vdW and 0.16 (18%) in RPBE. On average rev-vdW-DF2 put the 7 from the gas 0.56 eV (77%) too low, the 5 splittings on the surface 0.29 eV (31%) too low and the 3 recombinations 0.28 eV (22%) too high. In rev-vdW-DF2, 29 differences between them of over 0.2 eV (0.87 on average) were 58% off, and 86% had the right sign. So rev-vdW-DF2 missed our pass mark (0.2 eV and 25%, with differences under 50% off and 85% right in sign). RPBE met it. Trends between faces are barely tested. No measured case had a halogen, a precursor or a large ligand, or was on Mo or a silicide. In all 26 whole reactions that were checked against tabulated enthalpies (of metal halides, carbonyls and RuO₄), all four methods put the way from the gaseous precursor to the film too far uphill, by a mean 1.6 to 1.9 eV a molecule (47% to 57% of the mean size). Their spread doesn't show this error, and how it's shared among the steps is unknown."], "members": [{"member": "RuAl(100)", "rev-vdW-DF2": 0.4, "r²SCAN+rVV10": 0.43, "optB88-vdW": 0.44, "RPBE": 0.49}, {"member": "RuAl(110)", "rev-vdW-DF2": 0.62, "r²SCAN+rVV10": 0.57, "optB88-vdW": 0.69, "RPBE": 0.86}], "agreement": {"margin": 0.05, "all methods but RPBE": {"on_each_member's_sign": {"agree": 2, "disagree": 0}, "on_each_pair's_order": {"agree": 1, "disagree": 0}}, "all methods": {"on_each_member's_sign": {"agree": 2, "disagree": 0}, "on_each_pair's_order": {"agree": 1, "disagree": 0}}, "r²SCAN+rVV10 against rev-vdW-DF2": {"on_each_member's_sign": {"agree": 2, "disagree": 0}, "on_each_pair's_order": {"agree": 1, "disagree": 0}, "mean_difference": -0.01, "mean_absolute_difference_as_percent_of_the_mean_size": 7.8, "mean_absolute_difference_in_changes_between_members_as_percent_of_their_mean_size": 36.4}, "optB88-vdW against rev-vdW-DF2": {"on_each_member's_sign": {"agree": 2, "disagree": 0}, "on_each_pair's_order": {"agree": 1, "disagree": 0}, "mean_difference": 0.055, "mean_absolute_difference_as_percent_of_the_mean_size": 10.8, "mean_absolute_difference_in_changes_between_members_as_percent_of_their_mean_size": 13.6}, "RPBE against rev-vdW-DF2": {"on_each_member's_sign": {"agree": 2, "disagree": 0}, "on_each_pair's_order": {"agree": 1, "disagree": 0}, "mean_difference": 0.165, "mean_absolute_difference_as_percent_of_the_mean_size": 32.4, "mean_absolute_difference_in_changes_between_members_as_percent_of_their_mean_size": 68.2}}}]}